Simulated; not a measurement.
{"formula": "Sc6Ni16Al7", "space_group": "Fm-3m", "property": "orbital make-up of the electronic states", "method": {"name": "r²SCAN, with Löwdin's projections of the states", "program": "our DFT code", "known_error": "In our tests on 61 crystals, our DFT code and VASP agreed within 0.05 eV on a centre and 1 point on a share nine times in ten, but another choice of orbitals often changes a share by 10 to 60% of itself, and typically moves a centre by 0.1 eV, or by 0.3 for an early metal's d and 0.7 for a metal's p."}, "notes": ["Our DFT code projects the states on free atoms' orbitals, made orthogonal by Löwdin's method, and our own script averages over energy, so counts and shares are approximate.", "A shell's centre is the mean energy of the middle 80% of its filled states, over all its element's atoms, and its marks are the means around their 10% and 90% points. Its count includes its share of the bonds, so a formally empty shell has one too.", "Energies are from the Fermi level, and states are counted down to −12 eV, or −17 for Sc 3d and Al 3p. A shell may have gaps between its marks, so its centre is a mean and needn't be a level. Weight in a distant band can pull a mark far out, and the centre too.", "Densities of states are of both spins, and are converged to about 5%, except beside narrow peaks and in dips. Those at the Fermi level are averaged over about 0.1 eV, so beside a steep edge they take in its tail.", "The rest of the states lies in shells that aren't named, such as most elements' outer s, or in no orbital, as between the atoms. Most metals' empty p shells aren't projected on, so their neighbours' counts and shares take in part of that weight.", "The d shell of Sc is wide enough to take in part of the neighbours' states, so its weight in the filled states and at the Fermi level can be too high."], "structure": {"cell": {"a": 11.626}, "sites": [["Sc", "24e", 0.2838, 0, 0], ["Ni", "32f", 0.1218, 0.1218, 0.1218], ["Ni", "32f", 0.3287, 0.3287, 0.3287], ["Al", "4a", 0, 0, 0], ["Al", "24d", 0, 0.25, 0.25]], "relaxed_in": "r²SCAN", "starting_structure": "a calculated one from the Alexandria database"}, "values": {"filled_shells": {"Sc 3d": {"electrons_per_atom": 1.8, "centre_eV": -2.11, "lower_mark_eV": -5.0, "upper_mark_eV": -0.3}, "Ni 3d": {"electrons_per_atom": 8.9, "centre_eV": -2.06, "lower_mark_eV": -3.5, "upper_mark_eV": -0.9}, "Al 3p": {"electrons_per_atom": 2.6, "centre_eV": -3.38, "lower_mark_eV": -6.0, "upper_mark_eV": -0.8}}, "states_at_the_fermi_level_per_eV_per_atom": 0.75, "mean_states_per_eV_per_atom_in_ranges_from_the_fermi_level": {"−1.5 to 0 eV": 1.18, "−0.3 to 0 eV": 0.7, "0 to 0.3 eV": 0.74, "0 to 1.5 eV": 0.54}, "shares_at_the_fermi_level_percent": {"Ni 3d": 48, "Sc 3d": 22, "Al 3p": 16, "the rest": 14}, "states_at_the_fermi_level_per_eV_per_atom_of_its_element": {"Sc 3d": 0.8, "Ni 3d": 0.65, "Al 3p": 0.51}}, "ground_state": {"method": "r²SCAN", "program": "our DFT code", "energy_above_hull_meV_per_atom": 0, "magnetic_order": "none"}, "notes_on_the_results": {"notes": ["Within 1.5 eV of the Fermi level the density of states, per eV and atom and averaged over about 0.1 eV, is highest (3.40) at the lower end of that range. Within 1.5 eV of the Fermi level it is lowest (0.32) at +1.30 eV."]}, "run_times": {"this_property": ["Our DFT code, r²SCAN single point with density of states (29 atoms, 6×6×6 k-mesh, 10×10×10 k-mesh for the density of states): 55 s on 16 vCPUs (Intel Xeon)."]}}